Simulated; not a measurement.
{"formula": "C3H7MnNO6", "space_group": "Pna2_1", "property": "band gap", "method": {"name": "HSE06, without phonons or spin–orbit coupling", "program": "dft"}, "notes": ["Excitations within a partly filled d shell can absorb light far below this gap.", "Coordinates of k are in the reciprocal axes of the conventional cell.", "The remaining notes are on the crystal's structure and ground state.", "r²SCAN+U+rVV10 can choose the wrong magnetic order, or give one to a crystal that really has none."], "caution": "The crystal's structure or ground state is in some doubt; see the notes after the results.", "structure": {"cell": {"a": 6.795, "b": 9.337, "c": 10.548}, "sites": [["N", "4a", 0.1566, 0.1316, -0.0017], ["H", "4a", 0.0135, 0.1024, 0.0207], ["H", "4a", 0.0617, 0.2342, 0.3688], ["H", "4a", 0.1407, 0.7668, 0.0652], ["H", "4a", 0.163, 0.1691, 0.9069], ["H", "4a", 0.2077, 0.2064, 0.0611], ["H", "4a", 0.1962, 0.9759, 0.344], ["H", "4a", 0.2463, 0.0433, 0.0061], ["Mn", "4a", 0.1054, 0.4963, 0.2091], ["C", "4a", 0.0506, 0.7908, 0.796], ["C", "4a", 0.196, 0.4658, 0.9219], ["C", "4a", 0.2475, 0.2887, 0.6391], ["O", "4a", 0.0175, 0.462, 0.8956], ["O", "4a", 0.0665, 0.7045, 0.7046], ["O", "4a", 0.1505, 0.9018, 0.813], ["O", "4a", 0.1498, 0.4017, 0.6255], ["O", "4a", 0.2306, 0.1989, 0.7271], ["O", "4a", 0.2339, 0.9573, 0.533]], "relaxed_in": "r²SCAN+U+rVV10 (U = 1.7 eV on Mn)", "starting_structure": "a measured one from the Crystallography Open Database"}, "values": {"band_gap_eV": 4.92, "gap_type": "indirect, but nearly direct", "valence_top_at": "zone-boundary point k = (0, 0, 0.5)", "conduction_bottom_at": "Γ", "least_direct_gap_eV": 4.93, "least_direct_gap_at": "Γ", "sizes_of_the_largest_moments_within_atomic_spheres_μB": {"Mn": 4.29}}, "ground_state": {"method": "r²SCAN+U+rVV10", "program": "dft", "energy_above_hull_meV_per_atom": 102, "band_gap_eV": 3.69, "magnetic_order": "antiferromagnetic", "kind_of_order_is_decided_in_this_method": false}, "notes_on_the_results": {"notes": ["At their nearest, the two edges' k-points lie 0.30 Å⁻¹ apart.", "The remaining notes are on the crystal's structure and ground state.", "The magnetic order is undecided, since the lowest states are too close to rank with confidence.", "The gap depends on the order: in r²SCAN+U+rVV10 and on the same k-points, another state, with a net moment of 2.5 μB per formula unit, has a gap that is 0.11 eV narrower."], "on_the_method": {"known_error": "We have no test on such salts of divalent manganese, and in our tests on ten ionic halides without moments, to which it gave 4 to 6 eV, HSE06 was 1.1 to 2.6 eV narrower than the measured band gap."}}, "run_times": {"this_property": ["HSE06 single point with band energies (72 atoms, 12 k-points, bands at 6 k-points, spin-polarised): 79 s on 32 vCPUs (AMD EPYC)."]}}